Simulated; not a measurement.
{"formula": "Zn2P4O12·8H2O", "space_group": "P-1", "property": "refractive index and optical absorption", "method": {"name": "r²SCAN by independent particles, moved to HSE06's gap, without excitons, local fields, phonons or spin–orbit coupling", "program": "dft", "known_error": "In our tests on 54 crystals with direct gaps over 1.2 eV, it missed the refractive index measured below the gap by 3% on average, while Abbe numbers were about a quarter too high, and absorption near the edge was often only half the measured."}, "notes": ["The onsets share the error of HSE06's gap. In our tests on 19 crystals other than halides to which it gave over 6 eV, HSE06 missed the measured gap, mostly an edge of absorption, by 0.65 eV on average, and was usually too narrow.", "The remaining notes are on the crystal's structure and ground state.", "A real form can lie above another if it is made at high pressure or temperature. DFT can also misrank two forms, as r²SCAN puts rutile above anatase, and hcp Co above bcc.", "The gap in r²SCAN is typically 20 to 30% too narrow, by our tests."], "caution": "The crystal's structure or ground state is in some doubt; see the notes after the results.", "structure": {"cell": {"a": 7.066, "b": 7.121, "c": 8.619, "alpha": 101.37, "beta": 106.2, "gamma": 96.43}, "sites": [["Zn", "1a", 0, 0, 0], ["Zn", "1g", 0, 0.5, 0.5], ["H", "2i", 0.0228, 0.3553, 0.7778], ["H", "2i", 0.1685, 0.5441, 0.26], ["H", "2i", 0.1997, 0.7724, 0.8679], ["H", "2i", 0.2527, 0.324, 0.0216], ["H", "2i", 0.2702, 0.1704, 0.8721], ["H", "2i", 0.3323, 0.8756, 0.0542], ["H", "2i", 0.4213, 0.6519, 0.1801], ["H", "2i", 0.4867, 0.4788, 0.712], ["P", "2i", 0.2703, 0.175, 0.4157], ["P", "2i", 0.34, 0.9054, 0.6302], ["O", "2i", 0.0452, 0.5605, 0.2872], ["O", "2i", 0.1679, 0.1314, 0.2351], ["O", "2i", 0.1729, 0.2227, 0.9225], ["O", "2i", 0.1975, 0.8133, 0.9826], ["O", "2i", 0.2143, 0.985, 0.4796], ["O", "2i", 0.2026, 0.7487, 0.6566], ["O", "2i", 0.2429, 0.3515, 0.5275], ["O", "2i", 0.395, 0.5221, 0.1971], ["O", "2i", 0.4461, 0.0705, 0.7771], ["O", "2i", 0.5082, 0.1949, 0.4521]], "relaxed_in": "r²SCAN", "starting_structure": "a calculated one from the Materials Project"}, "values": {"refractive_index_at_long_wavelengths": 1.52, "electronic_permittivity": 2.31, "refractive_index_at_589_nm": 1.53, "refractive_index_at_589_nm_by_polarisation": {"at 34° from b": 1.52, "at 20° from a": 1.52, "at 44° from c": 1.55}, "birefringence_at_long_wavelengths": 0.029, "birefringence_at_589_nm": 0.03, "abbe_number": 85, "onset_of_direct_absorption_at_1_per_μm_eV": 7.77, "onset_above_band_gap_eV": 0.81, "onset_of_direct_absorption_at_10_per_μm_eV": 8.85, "direct_absorption_at_589_nm_per_μm": 0, "efficiency_of_an_ideal_solar_cell_0.5_μm_thick_by_direct_absorption_percent": 0.0}, "ground_state": {"method": "r²SCAN", "program": "dft", "energy_above_hull_meV_per_atom": 22, "magnetic_order": "none"}, "notes_on_the_results": {"notes": ["Every transition is moved up by 1.45 eV, which makes the least direct gap 7.11 eV, as in HSE06. The band gap in HSE06 is 6.96 eV, and without phonons nothing is absorbed between the two.", "The transition across r²SCAN's least direct gap, at Γ, is forbidden or nearly so: its Kane energy 2|p|²/m is under 0.01 eV. The first transition at that point whose mean Kane energy is 1 eV or more lies 1.04 eV higher.", "Direct absorption that is under 1 per μm, but can still matter in a thick piece, begins at the least direct gap of 7.11 eV.", "Some polarisation reaches 1 per μm at 7.56 eV, and at 8.00 eV all of them do, a spread of 0.44 eV. The first polarisation lies at 47° from b and the last at 20° from a, 80° apart.", "Up to 14 eV, the mean ε₂, smoothed by 0.1 eV, has a peak of 2.6 at 11.6 eV.", "The remaining notes are on the crystal's structure and ground state.", "The crystal lies 22 meV per atom above another structure of this formula, one from the Materials Project in space group P2_1/c."]}, "run_times": {"this_property": ["HSE06 single point with band energies (42 atoms, 18 k-points, bands at 6 k-points): 25 s on 16 vCPUs (AMD EPYC).", "r²SCAN single point with independent-particle optics (42 atoms, 48 k-points, 195 bands, k·p interpolation between the k-points): 45 s on 16 vCPUs (AMD EPYC).", "r²SCAN single point with independent-particle optics (42 atoms, 48 k-points, 1 k-point for the optics, 73 empty bands): 20 s on 16 vCPUs (AMD EPYC).", "Together these used 24 vCPU-minutes."]}}